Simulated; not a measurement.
{"formula": "Sr2AlSiP", "space_group": "P2_1/m", "property": "spin–orbit splittings at the band edges", "method": {"name": "r²SCAN with spin–orbit coupling", "program": "dft", "known_error": "In our tests on 11 semiconductors with no atom heavier than tellurium, r²SCAN's split-off energies were typically 5% under the measured ones (in Carrier and Wei, arXiv:cond-mat/0403409), while its gaps are usually too narrow, and its spin splittings have had only one test against measurement (Sakano et al., arXiv:1205.3005)."}, "notes": ["The bands, and so the gap, were made self-consistent with spin–orbit coupling, with no atom moved.", "The crystal has an inversion, which with time reversal keeps every level twofold, so no band's spins are split.", "Coordinates of k are in the reciprocal axes of the conventional cell."], "caution": "The crystal's structure or ground state is in some doubt; see the notes after the results.", "values": {"r²SCAN_gap_without_the_coupling_eV": 0.45, "r²SCAN_gap_with_the_coupling_eV": 0.44, "valence_top_at": "Γ", "conduction_bottom_at": "near k = (0.33, 0.46, −0.26)", "valence_spin_splitting_meV": 0, "valence_spin_splitting_coefficient_α_eV_Å": 0, "conduction_spin_splitting_meV": 0, "conduction_spin_splitting_coefficient_α_eV_Å": 0}, "structure": {"cell": {"a": 7.519, "b": 4.224, "c": 9.289, "beta": 107.19}, "sites": [["Sr", "2e", 0.1755, 0.25, 0.401], ["Sr", "2e", 0.2292, 0.25, 0.9617], ["Al", "2e", 0.507, 0.25, 0.7311], ["Si", "2e", 0.6772, 0.25, 0.3025], ["P", "2e", 0.8231, 0.25, 0.8237]], "relaxed_in": "r²SCAN+rVV10", "starting_structure": "a calculated one from the Alexandria database"}, "ground_state": {"method": "r²SCAN+rVV10", "program": "dft", "energy_above_hull_meV_per_atom": 78, "magnetic_order": "none"}, "notes_on_the_results": {"notes": ["Without the coupling, neither edge is a threefold level that lies clear of the other bands, so no split-off energy is given.", "The remaining notes are on the crystal's structure and ground state.", "In r²SCAN+rVV10, a gap as narrow as this crystal's is often half the real one, or less."]}, "run_times": {"this_property": ["r²SCAN single point, 2 runs (10 atoms): 7 s (36 k-points) and 14 s (144 k-points) on 4 vCPUs (AMD EPYC).", "r²SCAN single point with band energies (10 atoms, 84 k-points, bands at 142 k-points): 9 s on 16 vCPUs (AMD EPYC).", "r²SCAN single point with band energies, 3 runs (10 atoms, 84 k-points): from 13 s (bands at 15 k-points) to 14 s (bands at 30 k-points) on 4 vCPUs (AMD EPYC), summing to 41 s.", "r²SCAN+SOC single point with band energies (10 atoms, 48 k-points, with a search for the band edges over many further k-points): 10 s on 16 vCPUs (AMD EPYC).", "Together these used 9.2 vCPU-minutes."]}}